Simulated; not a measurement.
{"formula": "CeTe2", "space_group": "P4/nmm", "property": "altermagnetism and spin splitting", "method": {"name": "r²SCAN+rVV10", "program": "dft", "known_error": "Its classing of a given order agreed with a second analysis for all 137 antiferromagnets in our tests, so it is as sure as the calculated order and structure."}, "notes": ["These values belong to the calculated collinear order, which may well not be the real one, and another order would have others.", "The values leave out spin–orbit coupling.", "The remaining notes are on the crystal's structure and ground state.", "r²SCAN leaves the 4f electron of trivalent Ce at the Fermi level, which can make an insulator a metal. A partly filled 4f shell has several states in r²SCAN, and a calculation can end in one that is up to 0.1 eV per atom above the lowest.", "r²SCAN+rVV10 can give a metal moments that are too large, or that the real one lacks, and can choose the wrong order."], "caution": "The crystal's structure or ground state is in some doubt; see the notes after the results.", "structure": {"origin_choice": 2, "cell": {"a": 4.512, "c": 9.147}, "sites": [["Ce", "2c", 0.25, 0.25, 0.2732], ["Te", "2a", 0.75, 0.25, 0], ["Te", "2c", 0.25, 0.25, 0.6331]], "relaxed_in": "r²SCAN+rVV10", "starting_structure": "a calculated one from the Materials Project"}, "values": {"is_altermagnet": false, "largest_spin_moment_within_a_sphere_μB": 1.03}, "measured": ["Measured: ordered moment 0.98 μB (for Ce, neutron powder diffraction)."], "ground_state": {"method": "r²SCAN+rVV10", "program": "dft", "energy_above_hull_meV_per_atom": 6, "magnetic_order": "antiferromagnetic", "kind_of_order_is_decided_in_this_method": false}, "notes_on_the_results": {"notes": ["In the calculated order, spins are parallel out to 4.51 Å, and opposed in all of the Ce–Ce pairs at 5.23 Å and in all at 5.93 Å. The real crystal's pattern can be another.", "It isn't an altermagnet, since an inversion takes one spin's atoms to the other's, which makes the two spins' bands the same at every k-point. None of the orders that were searched is one.", "The remaining notes are on the crystal's structure and ground state.", "The magnetic order is undecided, since the lowest states are too close to rank with confidence.", "A distortion to a lower symmetry strains the crystal by up to 0.8%, which is averaged out in the structure that is given."]}}